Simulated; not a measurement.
{"material": "amorphous Si₄₉Al₂₂B₂₁Zn₈ oxide", "family": "silicate glasses and oxynitrides", "design": {"base": "Si", "second": "Al", "second_percent": 22, "third": "Zn", "third_percent": 8, "fourth": "B", "fourth_percent": 21, "nitrogen": 0}, "nominal_atomic_percent": {"Al": 8.13, "B": 7.76, "O": 63.03, "Si": 18.11, "Zn": 2.96}, "method": "One cell of this glass, which learned potentials quenched from the melt and DFT then relaxed. One cell's values scatter about the glass's. Springs kept the hot anions from pairing. So fast a quench leaves more disorder than a real glass has, and the composition may really crystallise or unmix. VASP then calculated the cells in r²SCAN+rVV10 at one k-point, without spin. A learned potential proposes how the ions follow a strain or a field, and directions in which it slides are pinned. That can leave one cell's modulus a fifth too high. The moduli are Voigt's averages, an upper bound. Neighbours are counted within 1.32 times the cation's usual distance to its three nearest anions, and their means are over the cations. The mean bond length averages each kind of bond's median. The formation energy is from the elements' crystals and molecules, with no correction. The electrons' responses are plain r²SCAN's. The spectrum is of independent electrons on a finer mesh, with the empty bands raised by HSE06's shift. Tauc's line is fitted where α is 30,000 to 200,000 per cm, and no gap is given where it ends well below the cells' lowest transitions. The index is at 633 nm, from ε∞ in a finite field, with that spectrum's dispersion.", "check_against_measurements": {"summary": "Against measurements on dense films and bulk glasses of oxides and oxynitrides, this method's mean error, and its root-mean-square error in a change, were: density 1% low and 5% (45 cases); Young's modulus 18% low and 21% (29 cases); index 1% high and 3% (34 cases); dielectric constant κ 3% low and 37% (76 cases); Tauc gap 13% low and 23% (31 cases, and 1 with no value). Over amorphous materials of all sorts, they were 1% high and 2% for 50 bond lengths, and 1% high and 13% for 53 coordination numbers. No formation energy or thermal conductivity was compared.", "properties": {"density": {"bar": "met", "least_change_taken_as_resolved": "12%"}, "Young's modulus": {"bar": "missed, with an error in a change of 21% (23% among films), against a bar of 11% and 64% for predicting no change", "least_change_taken_as_resolved": "26%"}, "refractive index": {"bar": "missed, with an error in a change of 4.1% among films, against a bar of 3.5% and 19% for predicting no change", "least_change_taken_as_resolved": "7%"}, "dielectric constant κ": {"bar": "missed, with an error in a change of 37% (45% among films), against a bar of 15% and 90% for predicting no change", "least_change_taken_as_resolved": "57%"}, "Tauc gap": {"bar": "missed, with an error in a change of 23%, against a bar of 9% and 39% for predicting no change", "least_change_taken_as_resolved": "26%"}, "mean bond length": {"bar": "missed, with an error in a change of 2.7% among films, against a bar of 2% and 22% for predicting no change", "least_change_taken_as_resolved": "4%"}, "mean coordination number": {"bar": "missed, with an error in a change of 13% (15% among films), against a bar of 10% and 69% for predicting no change", "least_change_taken_as_resolved": "17%"}}}, "atoms_in_the_cell": {"Al": 8, "B": 8, "O": 63, "Si": 18, "Zn": 3}, "density_g_per_cm3": 2.511, "youngs_modulus_gpa": 59.672, "mean_coordination": 3.919, "mean_bond_length_angstrom": 1.662, "formation_energy_ev_per_atom": -2.833, "static_dielectric_constant": 5.305, "refractive_index": 1.528, "tauc_gap_ev": 6.203, "bulk_modulus_gpa": 50.754, "shear_modulus_gpa": 22.879, "electronic_dielectric_constant": 2.306, "hse06_gap_between_levels_at_gamma_ev": 5.94, "failures": [], "structure_from_the_learned_potential": {"cubic_cell_side_angstrom": 11.008, "positions_angstrom": {"Al": [[1.802, 8.178, 9.314], [0.339, 10.508, 9.772], [10.0, 9.153, 7.542], [10.366, 10.935, 2.217], [1.105, 1.401, 0.627], [1.956, 1.349, 5.982], [10.479, 4.096, 1.609], [8.559, 8.469, 1.207]], "B": [[8.703, 0.469, 9.036], [4.372, 3.943, 8.35], [10.756, 10.483, 5.13], [5.128, 3.941, 2.284], [3.517, 8.764, 2.858], [10.691, 6.812, 1.89], [9.083, 4.844, 8.128], [7.436, 7.824, 3.68]], "O": [[10.564, 10.019, 3.764], [5.768, 1.662, 10.061], [7.42, 7.829, 2.343], [6.125, 3.718, 3.19], [7.113, 1.474, 1.214], [5.683, 10.578, 5.617], [7.841, 2.507, 4.705], [0.639, 1.337, 2.483], [5.069, 3.205, 1.136], [10.947, 5.223, 5.06], [5.85, 1.505, 7.414], [8.467, 8.383, 10.532], [0.843, 0.158, 5.415], [1.283, 1.329, 9.706], [2.585, 9.211, 1.976], [7.243, 3.779, 10.838], [0.522, 9.093, 8.493], [9.293, 5.553, 6.984], [6.423, 4.271, 5.812], [10.144, 8.033, 1.8], [2.68, 0.63, 0.829], [8.988, 1.065, 2.929], [4.218, 4.936, 2.512], [10.463, 5.741, 1.116], [10.645, 7.657, 6.181], [7.402, 6.205, 9.709], [5.226, 2.052, 4.956], [0.492, 6.687, 3.047], [1.181, 6.608, 9.804], [0.812, 3.987, 2.912], [7.449, 10.944, 8.847], [4.858, 10.555, 8.741], [2.132, 2.404, 4.569], [9.12, 3.654, 2.574], [3.468, 8.244, 8.87], [8.649, 10.211, 1.592], [4.212, 4.612, 7.16], [4.837, 6.055, 4.95], [6.081, 8.375, 9.391], [0.089, 2.917, 0.514], [10.463, 2.451, 4.52], [5.387, 4.357, 9.182], [8.472, 8.144, 7.96], [6.565, 10.777, 3.151], [4.243, 9.674, 3.57], [3.551, 2.901, 8.739], [3.7, 7.425, 2.999], [8.439, 7.295, 4.48], [6.444, 8.435, 4.431], [6.225, 6.509, 7.13], [10.096, 4.797, 9.106], [2.454, 5.543, 4.341], [7.939, 4.172, 8.324], [1.74, 9.532, 10.532], [9.827, 10.033, 6.015], [9.785, 10.625, 8.823], [4.304, 9.542, 0.033], [1.332, 2.292, 7.305], [10.907, 0.043, 0.49], [3.471, 0.717, 6.432], [0.905, 5.656, 7.429], [1.382, 3.926, 9.425], [8.838, 1.735, 9.408]], "Si": [[10.746, 6.077, 6.41], [6.359, 3.15, 4.685], [6.002, 0.681, 8.801], [5.399, 5.417, 6.338], [0.85, 2.412, 3.682], [6.29, 2.527, 0.293], [4.999, 0.954, 6.139], [1.955, 2.542, 8.734], [9.072, 2.539, 3.709], [0.717, 5.327, 9.002], [7.579, 7.801, 9.348], [7.672, 0.357, 2.186], [2.875, 10.068, 0.616], [6.931, 4.683, 9.507], [0.971, 5.361, 3.854], [3.869, 5.996, 3.692], [5.715, 9.856, 4.196], [4.664, 9.121, 9.481]], "Zn": [[10.157, 8.18, 4.267], [7.74, 7.229, 6.313], [10.152, 2.865, 9.889]]}}, "structure_relaxed_by_dft": {"cubic_cell_side_angstrom": 10.998, "positions_angstrom": {"Al": [[1.787, 8.172, 9.312], [0.337, 10.507, 9.764], [9.973, 9.162, 7.546], [10.36, 10.914, 2.217], [1.099, 1.4, 0.635], [1.955, 1.355, 5.97], [10.458, 4.088, 1.603], [8.559, 8.467, 1.19]], "B": [[8.686, 0.476, 9.036], [4.371, 3.928, 8.34], [10.754, 10.473, 5.131], [5.123, 3.946, 2.285], [3.517, 8.769, 2.862], [10.68, 6.808, 1.86], [9.069, 4.84, 8.119], [7.444, 7.801, 3.667]], "O": [[10.554, 9.995, 3.763], [5.759, 1.654, 10.064], [7.434, 7.805, 2.326], [6.117, 3.717, 3.194], [7.109, 1.475, 1.226], [5.677, 10.564, 5.635], [7.829, 2.482, 4.702], [0.647, 1.326, 2.485], [5.067, 3.205, 1.137], [10.941, 5.201, 5.068], [5.838, 1.517, 7.417], [8.443, 8.392, 10.509], [0.864, 0.156, 5.389], [1.262, 1.32, 9.687], [2.584, 9.218, 1.974], [7.246, 3.775, 10.836], [0.504, 9.074, 8.495], [9.283, 5.558, 6.98], [6.423, 4.266, 5.813], [10.16, 8.041, 1.743], [2.684, 0.642, 0.814], [8.997, 1.069, 2.922], [4.212, 4.94, 2.508], [10.452, 5.727, 1.096], [10.631, 7.658, 6.16], [7.393, 6.198, 9.693], [5.214, 2.049, 4.955], [0.449, 6.677, 3.053], [1.17, 6.606, 9.821], [0.804, 3.981, 2.906], [7.433, 10.932, 8.841], [4.838, 10.548, 8.733], [2.139, 2.417, 4.568], [9.113, 3.665, 2.593], [3.45, 8.234, 8.855], [8.647, 10.2, 1.593], [4.211, 4.606, 7.154], [4.828, 6.045, 4.945], [6.066, 8.364, 9.366], [0.087, 2.908, 0.515], [10.46, 2.441, 4.524], [5.387, 4.334, 9.177], [8.468, 8.136, 7.947], [6.581, 10.778, 3.178], [4.254, 9.678, 3.567], [3.543, 2.888, 8.728], [3.694, 7.43, 3.001], [8.446, 7.26, 4.463], [6.458, 8.427, 4.419], [6.223, 6.513, 7.119], [10.081, 4.79, 9.102], [2.443, 5.547, 4.33], [7.928, 4.16, 8.311], [1.74, 9.531, 10.518], [9.825, 10.055, 6.032], [9.773, 10.627, 8.82], [4.303, 9.524, 0.032], [1.316, 2.293, 7.288], [10.9, 0.039, 0.493], [3.462, 0.722, 6.446], [0.896, 5.663, 7.437], [1.371, 3.916, 9.408], [8.815, 1.741, 9.427]], "Si": [[10.737, 6.08, 6.402], [6.353, 3.144, 4.685], [5.987, 0.681, 8.798], [5.397, 5.416, 6.33], [0.856, 2.41, 3.679], [6.29, 2.525, 0.3], [4.99, 0.955, 6.142], [1.948, 2.531, 8.718], [9.068, 2.536, 3.716], [0.707, 5.327, 9.01], [7.564, 7.793, 9.326], [7.676, 0.358, 2.194], [2.876, 10.066, 0.612], [6.927, 4.67, 9.5], [0.96, 5.352, 3.85], [3.86, 6.0, 3.687], [5.721, 9.849, 4.207], [4.651, 9.108, 9.463]], "Zn": [[10.176, 8.143, 4.234], [7.759, 7.198, 6.298], [10.175, 2.843, 9.851]]}}, "run_times": ["melt and quench on the learned potential PET-MAD-S 1.6 (with VASP's single points, to correct its pressure), 6 runs (100 to 103 atoms): 7,280 to 7,666 s each on 4 vCPUs (AMD EPYC).", "r²SCAN+rVV10 relaxation in VASP, 6 runs (100 to 103 atoms): 454 to 1,492 s each on 16 vCPUs (AMD EPYC, Intel Xeon).", "r²SCAN response to a field in VASP, 4 runs (100 atoms): 691 to 902 s each on 16 vCPUs (AMD EPYC, Intel Xeon).", "r²SCAN+rVV10 force constants in VASP, 4 runs (100 atoms): 621 to 1,443 s each on 16 vCPUs (AMD EPYC, Intel Xeon).", "r²SCAN+rVV10 elastic constants in VASP, 6 runs (100 to 103 atoms): 1,265 to 2,679 s each on 16 vCPUs (AMD EPYC, Intel Xeon).", "HSE06 levels in VASP, 4 runs (100 atoms): 147 to 217 s each on 16 vCPUs (AMD EPYC, Intel Xeon).", "r²SCAN optical spectrum in VASP, 4 runs (100 atoms): 335 to 818 s each on 16 vCPUs (AMD EPYC, Intel Xeon).", "r²SCAN response to a field in VASP (again, by damped steps, as the Born charges had missed their sum rule), 2 runs (100 atoms): 1,583 to 1,801 s each on 16 vCPUs (AMD EPYC)."]}